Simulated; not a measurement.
{"formula": "CdAl4Sb4S", "space_group": "R3m", "property": "surface energy and band edges", "of": {"face": "(1 0 -1 1)", "terminations": ["Al, with Sb at 0.19 Å and Cd at 0.73 Å beneath it as cut", "S, with Al at 0.16 Å beneath it as cut"]}, "method": {"name": "r²SCAN+rVV10 on a slab", "program": "dft"}, "notes": ["The cut breaks 6.6 Al–Sb (2.65 Å) and 2.6 Cd–S (2.65 Å) bonds per nm², for the two new faces together.", "The slab's two sides differ, so its energy and stress are their means, and any pair of numbers is in the order of the terminations.", "The slab is bare and stoichiometric. A learned potential (PET-OMat) chose its cut.", "The values leave out spin–orbit coupling.", "The remaining notes are on the crystal's structure and ground state.", "Without spin–orbit coupling, a narrow gap in r²SCAN+rVV10 of a compound of Sb, Te, Hg or Tl can be too wide as well as too narrow.", "With spin–orbit coupling a gap in r²SCAN+rVV10 is usually too narrow, so it needn't be nearer the real one than the gap without."], "caution": "Some of these results are doubtful; see the notes after them.", "structure": {"cell": {"a": 4.325, "c": 52.529}, "sites": [["Cd", "3a", 0, 0, 0], ["Al", "3a", 0, 0, 0.1961], ["Al", "3a", 0, 0, 0.3936], ["Al", "3a", 0, 0, 0.5973], ["Al", "3a", 0, 0, 0.7948], ["Sb", "3a", 0, 0, 0.1452], ["Sb", "3a", 0, 0, 0.5465], ["Sb", "3a", 0, 0, 0.744], ["Sb", "3a", 0, 0, 0.9475], ["S", "3a", 0, 0, 0.3504]], "relaxed_in": "r²SCAN+rVV10", "starting_structure": "a calculated one, made by putting other elements into a structure from the Materials Project or the Crystallography Open Database and relaxing it with the learned potential PET-OMat", "slab": {"atoms": 50, "thickness_A": 18.7, "surface_cell": {"a": 4.32, "b": 17.69, "gamma": 97.0}}}, "values": {"mean_surface_energy_J_per_m2": null, "ionisation_energy_eV": null, "electron_affinity_eV": null}, "ground_state": {"method": "r²SCAN+rVV10", "program": "dft", "energy_above_hull_meV_per_atom": 16, "magnetic_order": "none"}, "notes_on_the_results": {"notes": ["As cut, the slab has an electric field inside, from a polar cut or from charge that passes between its sides, and it wasn't relaxed. Another termination of this face needn't have one. Such a field tilts a slab's levels, and makes its energy depend on its thickness. So its figures are unreliable, and none is given as a value."], "on_the_method": {"known_error": "None applies, since it gives no value."}}, "run_times": {"this_property": ["The learned potential PET-OMat, first guess at the structure, which DFT may not use (10 atoms): 13 s on 4 vCPUs (AMD EPYC).", "The learned potential PET-OMat, screening and relaxations of candidate slabs, 5 runs (at most 128 atoms): from 34 s (1 face) to 5.0 min (14 faces) on 16 vCPUs (AMD EPYC), summing to 10 min.", "r²SCAN+rVV10 relaxation in a fixed cell, 5 runs (cell with vacuum): from 48 s (50 atoms, 6 k-points, 5 steps) to 5.6 min (100 atoms, 6 k-points, 7 steps) on 16 vCPUs (AMD EPYC), summing to 14 min.", "r²SCAN+rVV10 relaxation in a fixed cell (80 atoms, 6 k-points, cell with vacuum, 5 steps): 6 s on one H100 GPU.", "r²SCAN+rVV10 relaxation in a fixed cell (160 atoms, 9 k-points, cell with vacuum, 6 steps): 7.0 min on 32 vCPUs (AMD EPYC).", "r²SCAN+rVV10 single point, 29 runs: from 19 s (20 atoms, 72 k-points) to 14 min (160 atoms, 7 k-points, cell with vacuum) on 16 vCPUs, summing to 84 min.", "r²SCAN+rVV10 single point, 5 runs: from 22 s (10 atoms, 112 k-points) to 77 s (20 atoms, 56 k-points) on 4 vCPUs, summing to 3.7 min.", "r²SCAN+rVV10 single point, 2 runs: 4 s (20 atoms, 112 k-points) and 4 s (40 atoms, 28 k-points, cell with vacuum) on one H100 GPU.", "r²SCAN+rVV10 single point with band energies (80 atoms, 8 k-points, bands at 17 k-points, cell with vacuum): 8 s on one H100 GPU.", "r²SCAN+rVV10 single point with band energies, 2 runs (10 atoms, bands at 1 k-point): 5 s (100 k-points) and 11 s (64 k-points) on 4 vCPUs (AMD EPYC).", "r²SCAN+rVV10 single point with band energies, 2 runs (bands at 15 k-points, cell with vacuum): 4.1 min (80 atoms, 7 k-points) and 19 min (160 atoms, 13 k-points) on 16 vCPUs (AMD EPYC).", "HSE06 single point (10 atoms, 64 k-points): 20 s on 16 vCPUs (AMD EPYC).", "HSE06 single point, 2 runs (50 atoms, cell with vacuum): 15 min (3 k-points) and 37 min (4 k-points) on 16 vCPUs (AMD EPYC).", "HSE06 single point, out of memory (100 atoms, 5 k-points, cell with vacuum): 23 s on 16 vCPUs (AMD EPYC).", "Together these used 53 vCPU-hours and 23 s of an H100.", "These runs were for 8 cuts of its faces together."]}}